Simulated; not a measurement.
{"formula": "Na2HPO3·5H2O", "space_group": "Pmn2_1", "property": "electronic permittivity and Born charges", "method": {"name": "HSE06 perturbation theory, with the ions held, on the structure from r²SCAN+rVV10", "program": "dft", "known_error": "In our tests of HSE06 on 19 crystals without moments, the electronic permittivity was typically 2% from the measured one, and at worst 35% too low, but no tested crystal was molecular or hydrogen-bonded."}, "notes": ["The indices and the reflectance, at normal incidence, hold well below the gap and above the vibrations, and the polarisability is by Clausius and Mossotti's relation. A single permittivity is a mean over directions, and the single index and the reflectance follow from the mean electronic permittivity. The principal indices are listed lowest first, and the birefringence is their spread.", "Tensors have x along a and y in the plane of a and b, and a Born tensor is that of the atom at its site's listed position, with a row for each direction of the field. An element's sites are numbered in the structure's order.", "The structure's stability wasn't tested in HSE06.", "The remaining notes are on the crystal's structure and ground state.", "The gap in r²SCAN+rVV10 is typically 20 to 30% too narrow, by our tests."], "values": {"electronic_permittivity": 2.09, "refractive_index": 1.45, "principal_refractive_indices": [1.439, 1.441, 1.457], "birefringence": 0.018, "reflectance_below_the_gap": 0.033, "electronic_polarisability_Å3_per_formula_unit": 12.9, "electronic_permittivity_tensor": [[2.08, 0, 0], [0, 2.12, 0], [0, 0, 2.07]], "born_charges_e": [{"site": "Na1", "mean": 1.06, "tensor": [[1.04, 0, 0], [0, 1.06, -0.07], [0, -0.03, 1.07]]}, {"site": "Na2", "mean": 1.06, "tensor": [[1.07, 0, 0], [0, 1.08, 0.09], [0, 0.07, 1.05]]}, {"site": "H1", "mean": -0.26, "tensor": [[-0.21, 0, 0], [0, -0.21, 0.03], [0, 0.04, -0.37]]}, {"site": "H2", "mean": 0.6, "tensor": [[1.07, -0.42, 0.05], [-0.3, 0.37, -0.01], [0.02, 0, 0.35]]}, {"site": "H3", "mean": 0.56, "tensor": [[0.53, -0.25, 0.13], [-0.33, 0.75, -0.28], [0.12, -0.22, 0.42]]}, {"site": "H4", "mean": 0.55, "tensor": [[0.39, -0.09, 0.22], [-0.03, 0.3, -0.16], [0.16, -0.23, 0.96]]}, {"site": "H5", "mean": 0.56, "tensor": [[0.33, 0.13, 0.03], [0.08, 0.94, 0.23], [0.02, 0.2, 0.4]]}, {"site": "H6", "mean": 0.55, "tensor": [[0.39, 0.18, 0.21], [0.14, 0.54, 0.33], [0.16, 0.33, 0.7]]}, {"site": "P", "mean": 2.69, "tensor": [[3.19, 0, 0], [0, 2.99, 0.29], [0, 0.09, 1.87]]}, {"site": "O1", "mean": -1.56, "tensor": [[-1.2, 0, 0], [0, -2.41, 0.28], [0, 0.28, -1.09]]}, {"site": "O2", "mean": -1.09, "tensor": [[-1.57, 0, 0], [0, -0.79, 0.03], [0, 0.01, -0.9]]}, {"site": "O3", "mean": -1.7, "tensor": [[-2.04, -0.3, -0.39], [-0.36, -1.59, -0.11], [-0.28, 0.04, -1.46]]}, {"site": "O4", "mean": -1.03, "tensor": [[-0.91, 0.06, -0.07], [0.13, -1.31, 0.07], [-0.06, 0.04, -0.86]]}, {"site": "O5", "mean": -1.03, "tensor": [[-0.92, -0.06, -0.24], [-0.06, -0.86, -0.09], [-0.17, -0.07, -1.32]]}]}, "measured": ["Measured: refractive index 1.443 (at 589 nm, 298 K)."], "structure": {"cell": {"a": 7.061, "b": 6.401, "c": 8.981}, "sites": [["Na", "2a", 0, 0.0076, 0], ["Na", "2a", 0, 0.963, 0.424], ["H", "2a", 0, 0.3972, 0.4972], ["H", "4b", 0.1113, 0.6841, 0.1935], ["H", "4b", 0.1673, 0.9453, 0.7569], ["H", "4b", 0.2169, 0.3454, 0.8977], ["H", "4b", 0.208, 0.7137, 0.7969], ["H", "4b", 0.2517, 0.3651, 0.0683], ["P", "2a", 0, 0.3527, 0.6512], ["O", "2a", 0, 0.1162, 0.6669], ["O", "2a", 0, 0.776, 0.192], ["O", "4b", 0.1796, 0.4557, 0.7141], ["O", "4b", 0.2304, 0.8565, 0.8307], ["O", "4b", 0.2371, 0.2631, 0.9882]], "relaxed_in": "r²SCAN+rVV10", "starting_structure": "a measured one from the Crystallography Open Database"}, "ground_state": {"method": "r²SCAN+rVV10", "program": "dft", "energy_above_hull_meV_per_atom": 10, "magnetic_order": "none"}, "notes_on_the_results": {"notes": ["Light that passes straight through the layers has indices of 1.439 and 1.441, which differ by 0.002.", "The remaining notes are on the crystal's structure and ground state.", "Its volume ends 5% smaller than in the measured structure from which it began. The calculation leaves out thermal and zero-point expansion."]}, "run_times": {"this_property": ["HSE06 single point (44 atoms, 8 k-points): 25 s on 16 vCPUs (Intel Xeon).", "HSE06 DFPT permittivity and Born charges with their ground state (44 atoms, 8 k-points, further k-points of its own for the field's response): 2.2 min on 16 vCPUs (Intel Xeon).", "Together these used 42 vCPU-minutes."]}}